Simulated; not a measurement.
{"material": "PtAl₂ on AlN(0001)", "family": "contacts to nitride semiconductors", "design": {"semiconductor": "AlN", "face": "(0001)", "contact": "PtAl2"}, "name": "PtAl₂ on AlN(0001)", "semiconductor": "AlN", "semiconductor_face": "(0001)", "contact": "PtAl2", "contact_structure": "relaxed from COD 9009032", "contact_space_group": "Fm-3m", "spin": "none, so any magnetic order is left out", "terminating_element": null, "segregated_element": null, "method": "Periodic cells of alternating semiconductor and contact, each with two interfaces and its own orientation of the contact, which takes the strain. The learned potential PET-MAD chose each cell's endings and arrangement. Our DFT code then relaxed all but the semiconductor's middle in r²SCAN (PAW, 480 eV). A barrier joins r²SCAN's Fermi level to the bulk's HSE06 band edges through the electrostatic potential in that middle, with spin–orbit coupling in the valence edge. It is the named face's, and the interface energy is the mean of that face's and the opposite one's. The interface energy is against the bulk semiconductor and the strained contact, whose strain energy is the learned potential's, at the chemical potentials given, which are in the middle of any range that is left free, and against the pure element for any added atoms. That with no reservoir has each cell at the potentials that favour it least, of those that the two crystals allow. A relaxation has settled once its forces are under 0.12 eV/Å and the next step promises under 0.03 eV, or once they are under 0.35 eV/Å and two steps have gained under 0.03 eV.", "check_against_measurements": {"summary": "This method failed its comparison with measurements on such contacts. Against published electron barriers of 13 contacts on GaN and AlN, it was 1.16 eV off (root mean square), though studies of n-type and p-type layers differ by more than that among themselves. Within one study, the difference between two contacts was 1.00 eV off, which is worse than the 0.42 eV of predicting none. AlGaN₂, BN, most compounds and interface energies are unchecked. That comparison came before the search was made to favour stoichiometric faces, and a rerun of most of its cases was still worse than predicting none. The calculated gaps of GaN and AlN are 3.15 and 5.61 eV, against a measured 3.43 (Liu et al., MRS Proceedings) and 6.02 (Physical Review B 82, 075208, 2010). So these values are this method's, and aren't known to be a real contact's.", "properties": {}}, "notes": ["with one cell, the barrier is that of the arrangement found, and another search could give a different one", "on this polar face the barrier is rough, as the potential's slope in the semiconductor's middle is followed in a straight line to the face", "every interface is clean and at 0 K; the search lets the outer 3 to 4 Å of each crystal mix, which for a reactive metal can take up most or all of the contact, as that may be only 11 Å thick", "the search is short and can miss the lowest arrangement, and the barriers have no image lowering or band bending", "the k-mesh is shifted to leave out the zone's centre, so states at a band's very edge aren't sampled; a negative barrier means that the Fermi level lies in the band, and its size is rough", "VASP supplied the band edges' small steps from the k-mesh to the true extrema, and the spin–orbit shift", "in choosing the cells, any more or less N than a stoichiometric face has was priced at whichever end of the semiconductor's range of chemical potentials favours it least", "the search could add or remove outer atoms, so the element that meets the contact needn't be the one that usually ends this face"], "electron_barrier_eV": 2.93, "hole_barrier_eV": 2.68, "hse06_band_gap_eV": 5.61, "interface_energy_J_per_m2": 2.04, "interface_energy_with_no_reservoir_J_per_m2": 2.83, "values_are": "means over the cells", "cells_without_a_result": 0, "barrier_standard_error_eV": 0.27, "barrier_standard_error_is": "from the 0.27 eV by which such a contact's cells usually scatter", "chemical_potentials_against_the_elements_eV": {"Al": -0.73, "N": -2.54, "Pt": -1.45}, "cells": [{"contact_face": "(111)", "contact_strains_percent": [-1.6, -1.6], "area_angstrom2": 58.5, "formula": "Al91N63Pt18", "electron_barrier_eV": 2.93, "hole_barrier_eV": 2.68, "interface_energy_J_per_m2": 2.04, "rough_electron_barrier_at_the_opposite_face_eV": 2.41, "k_mesh": [4, 4, 1], "largest_force_eV_per_angstrom": 0.025, "relaxation_settled": true, "thickest_mixed_layer_angstrom": 0.0, "contact_atoms": 46, "contact_atoms_over_3.6_angstrom_from_the_semiconductors": 29, "structure_from_the_learned_potential": {"lattice_angstrom": [[-1.553, 8.069, 0.0], [-6.212, -5.38, 0.0], [1.543, -1.764, 35.766]], "species": ["Pt", "Pt", "Pt", "Pt", "Al", "Al", "Al", "Al", "N", "N", "N", "N", "N", "N", "N", "Al", "Al", "Al", "Al", "Al", "Al", "Al", "N", "N", "N", "N", "N", "N", "N", "Al", "Al", "Al", "Al", "Al", "Al", "Al", "N", "N", "N", "N", "N", "N", "N", "Al", "Al", "Al", "Al", "Al", "Al", "Al", "N", "N", "N", "N", "N", "N", "N", "Al", "Al", "Al", "Al", "Al", "Al", "Al", "N", "N", "N", "N", "N", "N", "N", "Al", "Al", "Al", "Al", "Al", "Al", "Al", "N", "N", "N", "N", "N", "N", "N", "Al", "Al", "Al", "Al", "Al", "Al", "Al", "N", "N", "N", "N", "N", "N", "N", "Al", "Al", "Al", "Al", "Al", "Al", "Al", "N", "N", "N", "N", "N", "N", "N", "Al", "Al", "Al", "Al", "Al", "Al", "Al", "N", "N", "N", "N", "N", "N", "N", "Al", "Al", "Al", "Al", "Al", "Al", "Al", "Pt", "Pt", "Pt", "Pt", "Pt", "Pt", "Al", "Al", "Al", "Al", "Al", "Al", "Al", "Al", "Pt", "Pt", "Pt", "Pt", "Al", "Al", "Al", "Al", "Al", "Al", "Al", "Al", "Pt", "Pt", "Pt", "Pt", "Al", "Al", "Al", "Al", "Al", "Al", "Al", "Al"], "cartesian_positions_angstrom": [[-1.55, 6.266, -13.051], [-0.831, 2.329, -12.892], [-3.779, -0.45, -12.889], [-4.709, 3.489, -12.884], [-4.661, -2.695, -12.141], [-1.377, 0.102, -11.843], [-5.431, 1.132, -11.842], [-2.514, 4.124, -11.836], [-1.599, 2.82, -10.366], [-2.968, -0.03, -10.368], [-4.75, 2.58, -10.366], [-4.66, -2.692, -10.263], [-6.13, 0.131, -10.251], [-3.031, 5.237, -10.25], [-0.159, 0.002, -10.25], [-3.106, 1.79, -9.754], [-6.276, -3.552, -9.728], [-4.595, -0.864, -9.727], [-4.66, 4.406, -9.727], [-1.417, 4.546, -9.572], [-6.337, 1.875, -9.574], [-1.564, -1.051, -9.573], [-3.106, 1.792, -7.843], [-4.641, -0.886, -7.818], [-6.231, -3.578, -7.818], [-4.658, 4.46, -7.818], [-1.514, 4.491, -7.728], [-1.564, -0.936, -7.729], [-6.24, 1.821, -7.729], [-4.659, -2.691, -7.21], [-3.109, 0.004, -7.173], [-1.556, 2.683, -7.174], [-4.654, 2.688, -7.174], [-3.112, 5.343, -7.146], [-0.028, 0.021, -7.146], [-6.179, 0.012, -7.145], [-4.659, -2.691, -5.305], [-6.202, 0.001, -5.268], [-3.108, 0.004, -5.286], [-4.654, 2.688, -5.286], [-0.007, 0.006, -5.268], [-1.557, 2.684, -5.286], [-3.11, 5.369, -5.268], [-6.212, -3.582, -4.674], [-1.55, 4.479, -4.674], [-4.655, -0.901, -4.674], [-6.212, 1.796, -4.674], [-1.557, -0.899, -4.674], [-3.106, 1.792, -4.669], [-4.665, 4.48, -4.674], [-6.212, -3.586, -2.781], [-1.553, 4.483, -2.781], [-4.659, -0.897, -2.781], [-6.212, 1.793, -2.781], [-1.553, -0.897, -2.781], [-3.106, 1.793, -2.781], [-4.659, 4.483, -2.781], [-4.659, -2.69, -2.193], [-6.212, 0.0, -2.193], [-3.106, 0.0, -2.193], [-4.659, 2.69, -2.193], [0.0, 0.0, -2.193], [-1.553, 2.69, -2.193], [-3.106, 5.38, -2.193], [-4.659, -2.69, -0.294], [-6.212, 0.0, -0.294], [-3.106, 0.0, -0.294], [-4.659, 2.69, -0.294], [0.0, 0.0, -0.294], [-1.553, 2.69, -0.294], [-3.106, 5.38, -0.294], [-6.212, -3.586, 0.294], [-1.553, 4.483, 0.294], [-4.659, -0.897, 0.294], [-6.212, 1.793, 0.294], [-1.553, -0.897, 0.294], [-3.106, 1.793, 0.294], [-4.659, 4.483, 0.294], [-6.212, -3.586, 2.193], [-1.553, 4.483, 2.193], [-4.659, -0.897, 2.193], [-6.212, 1.793, 2.193], [-1.553, -0.897, 2.193], [-3.106, 1.793, 2.193], [-4.659, 4.483, 2.193], [-4.659, -2.69, 2.781], [-6.212, 0.0, 2.781], [-3.106, 0.0, 2.781], [-4.659, 2.69, 2.781], [0.0, 0.0, 2.781], [-1.553, 2.69, 2.781], [-3.106, 5.38, 2.781], [-4.659, -2.689, 4.686], [-6.212, -0.001, 4.689], [-3.109, -0.002, 4.687], [-4.659, 2.693, 4.687], [0.001, 0.001, 4.689], [-1.55, 2.689, 4.687], [-3.107, 5.381, 4.688], [-6.208, -3.586, 5.268], [-1.555, 4.482, 5.263], [-4.661, -0.9, 5.268], [-6.21, 1.793, 5.263], [-1.554, -0.894, 5.263], [-3.106, 1.794, 5.259], [-4.662, 4.487, 5.268], [-3.105, 1.795, 7.162], [-1.554, -0.887, 7.176], [-6.203, 1.791, 7.176], [-1.56, 4.48, 7.176], [-4.662, 4.495, 7.184], [-4.666, -0.903, 7.185], [-6.201, -3.588, 7.185], [-7.756, 2.685, 7.737], [-3.105, 5.392, 7.738], [-6.221, -0.002, 7.738], [-4.648, 2.697, 7.741], [-1.554, 2.68, 7.741], [-3.115, 0.009, 7.741], [-4.659, -2.688, 7.776], [-4.637, 2.723, 9.653], [-1.535, 2.658, 9.653], [-3.144, 0.004, 9.653], [-7.749, 2.662, 9.67], [-3.093, 5.408, 9.672], [-6.243, 0.001, 9.673], [-4.66, -2.688, 9.749], [-1.58, 4.44, 10.272], [-1.581, -0.85, 10.273], [-6.159, 1.796, 10.272], [-6.219, -3.622, 10.285], [-4.684, -0.873, 10.286], [-4.628, 4.496, 10.29], [-3.105, 1.796, 10.334], [-2.023, 0.62, 12.502], [-4.656, 1.486, 12.509], [-2.595, 3.325, 12.511], [-7.01, 3.036, 12.496], [-3.752, 5.87, 12.498], [-6.293, -0.775, 12.497], [-6.642, -3.034, 13.369], [-3.967, -0.754, 13.368], [-4.884, 3.849, 13.38], [-1.554, 6.304, 13.452], [-3.102, 1.819, 14.83], [-6.222, -0.848, 15.112], [-6.993, 3.135, 15.12], [-3.854, 5.852, 15.12], [-4.652, 3.601, 15.91], [-1.551, 6.297, 15.974], [-3.873, -0.416, 15.901], [-0.774, 2.267, 15.898], [-1.564, 0.046, 16.862], [-4.652, -2.659, 16.837], [-2.33, 4.03, 16.871], [-5.414, 1.37, 16.871], [-4.654, 3.604, 18.498], [-1.574, 6.292, 18.529], [-3.877, -0.398, 18.496], [-0.764, 2.252, 18.495], [-5.459, 1.387, 19.447], [-2.333, 4.019, 19.447], [-4.628, -2.654, 19.41], [-1.557, 0.029, 19.434], [-3.851, 5.84, 20.348], [-6.996, 3.202, 20.348], [-3.136, 1.794, 20.362], [-6.209, -0.877, 20.247], [-5.52, 1.416, 21.986], [-2.343, 3.97, 21.988], [-4.585, -2.626, 21.968], [-1.562, 0.023, 21.963]]}, "structure_relaxed_in_r2scan": {"lattice_angstrom": [[-1.553, 8.069, 0.0], [-6.212, -5.38, 0.0], [1.538, -1.785, 35.803]], "species": ["Pt", "Pt", "Pt", "Pt", "Al", "Al", "Al", "Al", "N", "N", "N", "N", "N", "N", "N", "Al", "Al", "Al", "Al", "Al", "Al", "Al", "N", "N", "N", "N", "N", "N", "N", "Al", "Al", "Al", "Al", "Al", "Al", "Al", "N", "N", "N", "N", "N", "N", "N", "Al", "Al", "Al", "Al", "Al", "Al", "Al", "N", "N", "N", "N", "N", "N", "N", "Al", "Al", "Al", "Al", "Al", "Al", "Al", "N", "N", "N", "N", "N", "N", "N", "Al", "Al", "Al", "Al", "Al", "Al", "Al", "N", "N", "N", "N", "N", "N", "N", "Al", "Al", "Al", "Al", "Al", "Al", "Al", "N", "N", "N", "N", "N", "N", "N", "Al", "Al", "Al", "Al", "Al", "Al", "Al", "N", "N", "N", "N", "N", "N", "N", "Al", "Al", "Al", "Al", "Al", "Al", "Al", "N", "N", "N", "N", "N", "N", "N", "Al", "Al", "Al", "Al", "Al", "Al", "Al", "Pt", "Pt", "Pt", "Pt", "Pt", "Pt", "Al", "Al", "Al", "Al", "Al", "Al", "Al", "Al", "Pt", "Pt", "Pt", "Pt", "Al", "Al", "Al", "Al", "Al", "Al", "Al", "Al", "Pt", "Pt", "Pt", "Pt", "Al", "Al", "Al", "Al", "Al", "Al", "Al", "Al"], "cartesian_positions_angstrom": [[-1.538, 6.284, -13.05], [-0.831, 2.347, -12.878], [-3.772, -0.428, -12.9], [-4.709, 3.511, -12.921], [-4.65, -2.68, -12.145], [-1.346, 0.096, -11.847], [-5.435, 1.15, -11.831], [-2.52, 4.181, -11.851], [-1.604, 2.823, -10.314], [-2.962, -0.02, -10.31], [-4.751, 2.568, -10.301], [-4.657, -2.688, -10.262], [-6.128, 0.135, -10.225], [-3.034, 5.238, -10.226], [-0.158, 0.004, -10.225], [-3.104, 1.793, -9.734], [-6.28, -3.546, -9.737], [-4.589, -0.855, -9.734], [-4.66, 4.397, -9.736], [-1.419, 4.542, -9.57], [-6.334, 1.875, -9.56], [-1.568, -1.043, -9.568], [-3.105, 1.792, -7.799], [-4.643, -0.888, -7.802], [-6.227, -3.577, -7.803], [-4.66, 4.462, -7.803], [-1.514, 4.494, -7.708], [-1.563, -0.938, -7.707], [-6.244, 1.82, -7.701], [-4.659, -2.691, -7.215], [-3.109, 0.002, -7.177], [-1.553, 2.685, -7.178], [-4.655, 2.69, -7.178], [-3.112, 5.342, -7.151], [-0.03, 0.022, -7.148], [-6.179, 0.011, -7.149], [-4.659, -2.691, -5.296], [-6.201, 0.002, -5.259], [-3.108, 0.003, -5.276], [-4.655, 2.689, -5.276], [-0.009, 0.008, -5.258], [-1.555, 2.686, -5.276], [-3.109, 5.368, -5.26], [-6.211, -3.58, -4.679], [-1.549, 4.48, -4.68], [-4.654, -0.901, -4.679], [-6.212, 1.798, -4.681], [-1.558, -0.9, -4.68], [-3.106, 1.793, -4.677], [-4.665, 4.48, -4.679], [-6.212, -3.586, -2.781], [-1.553, 4.483, -2.781], [-4.659, -0.897, -2.781], [-6.212, 1.793, -2.781], [-1.553, -0.897, -2.781], [-3.106, 1.793, -2.781], [-4.659, 4.483, -2.781], [-4.659, -2.69, -2.193], [-6.212, 0.0, -2.193], [-3.106, 0.0, -2.193], [-4.659, 2.69, -2.193], [0.0, 0.0, -2.193], [-1.553, 2.69, -2.193], [-3.106, 5.38, -2.193], [-4.659, -2.69, -0.294], [-6.212, 0.0, -0.294], [-3.106, 0.0, -0.294], [-4.659, 2.69, -0.294], [0.0, 0.0, -0.294], [-1.553, 2.69, -0.294], [-3.106, 5.38, -0.294], [-6.212, -3.586, 0.294], [-1.553, 4.483, 0.294], [-4.659, -0.897, 0.294], [-6.212, 1.793, 0.294], [-1.553, -0.897, 0.294], [-3.106, 1.793, 0.294], [-4.659, 4.483, 0.294], [-6.212, -3.586, 2.193], [-1.553, 4.483, 2.193], [-4.659, -0.897, 2.193], [-6.212, 1.793, 2.193], [-1.553, -0.897, 2.193], [-3.106, 1.793, 2.193], [-4.659, 4.483, 2.193], [-4.659, -2.69, 2.781], [-6.212, 0.0, 2.781], [-3.106, 0.0, 2.781], [-4.659, 2.69, 2.781], [0.0, 0.0, 2.781], [-1.553, 2.69, 2.781], [-3.106, 5.38, 2.781], [-4.658, -2.688, 4.676], [-6.211, -0.0, 4.68], [-3.109, -0.0, 4.679], [-4.658, 2.695, 4.679], [0.002, 0.002, 4.68], [-1.549, 2.689, 4.679], [-3.106, 5.381, 4.68], [-6.205, -3.584, 5.275], [-1.554, 4.482, 5.271], [-4.661, -0.9, 5.276], [-6.208, 1.794, 5.27], [-1.553, -0.893, 5.268], [-3.105, 1.795, 5.266], [-4.661, 4.489, 5.276], [-3.103, 1.796, 7.158], [-1.553, -0.887, 7.165], [-6.201, 1.793, 7.168], [-1.557, 4.48, 7.17], [-4.661, 4.498, 7.178], [-4.667, -0.903, 7.178], [-6.197, -3.586, 7.176], [-7.756, 2.687, 7.753], [-3.103, 5.392, 7.756], [-6.219, 0.0, 7.759], [-4.647, 2.7, 7.758], [-1.548, 2.679, 7.758], [-3.115, 0.008, 7.755], [-4.658, -2.687, 7.801], [-4.635, 2.73, 9.647], [-1.526, 2.655, 9.648], [-3.144, 0.004, 9.642], [-7.756, 2.666, 9.651], [-3.085, 5.404, 9.66], [-6.238, 0.011, 9.666], [-4.657, -2.684, 9.742], [-1.571, 4.44, 10.278], [-1.577, -0.852, 10.28], [-6.167, 1.808, 10.286], [-6.212, -3.627, 10.315], [-4.682, -0.867, 10.303], [-4.623, 4.502, 10.308], [-3.101, 1.797, 10.34], [-2.038, 0.608, 12.481], [-4.656, 1.49, 12.486], [-2.584, 3.333, 12.486], [-7.017, 3.019, 12.515], [-3.787, 5.866, 12.516], [-6.275, -0.802, 12.516], [-6.664, -3.063, 13.378], [-3.967, -0.724, 13.396], [-4.876, 3.828, 13.387], [-1.564, 6.274, 13.446], [-3.1, 1.819, 14.86], [-6.226, -0.866, 15.151], [-6.998, 3.135, 15.152], [-3.876, 5.842, 15.159], [-4.664, 3.574, 15.917], [-1.569, 6.274, 15.959], [-3.886, -0.432, 15.906], [-0.791, 2.244, 15.906], [-1.572, 0.014, 16.904], [-4.668, -2.679, 16.891], [-2.343, 4.009, 16.902], [-5.442, 1.343, 16.913], [-4.659, 3.61, 18.492], [-1.576, 6.307, 18.506], [-3.884, -0.402, 18.484], [-0.77, 2.257, 18.481], [-5.469, 1.392, 19.483], [-2.334, 4.025, 19.472], [-4.629, -2.651, 19.465], [-1.561, 0.036, 19.49], [-3.864, 5.822, 20.362], [-6.999, 3.188, 20.382], [-3.148, 1.79, 20.365], [-6.221, -0.893, 20.266], [-5.525, 1.422, 22.004], [-2.333, 3.989, 21.999], [-4.584, -2.63, 21.995], [-1.562, 0.029, 21.988]]}}], "notes_on_the_results": {"notes": ["the search could add or remove atoms at the chemical potentials given, as if from a reservoir, and the interface energy includes what that gained; had the two crystals been their only source, with pure elements left over, the same cells would give 2.83 J/m², or less if those elements reacted in turn"]}, "run_times": ["structure search with the learned potential PET-MAD (172 atoms): 899 s on 16 vCPUs (AMD EPYC).", "r²SCAN relaxation in our DFT code (172 atoms): 198 s on 16 vCPUs (Intel Xeon).", "r²SCAN single point in our DFT code (172 atoms): 625 s on 16 vCPUs (AMD EPYC)."]}